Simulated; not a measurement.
{"formula": "BaFe2Se3", "space_group": "Pmc2_1", "property": "sound speeds, the Debye temperature, and rough estimates of the thermal conductivity", "method": {"name": "Christoffel's equation for sound, starting from the crystal as relaxed in r²SCAN+rVV10", "program": "dft", "run_in": "r²SCAN+rVV10", "by_quantity": ["Debye temperature, longitudinal speed of sound, transverse speed of sound: r²SCAN+rVV10, from the elastic constants"], "in_general": "The elastic constants, from strained cells in the ground state's own method, give the speeds and the Debye temperature. Cahill's model gives the conductivity of a glass, and Slack's formula a rough one for the crystal, with no scattering calculated and the anharmonicity guessed from Poisson's ratio. In our test on 51 measured crystals, with r²SCAN's elastic constants, Slack's was typically off by a factor of 2.6, either way. The ground state's own program gives the stresses. Our own scripts fit the elastic constants to them, and apply the published formulas."}, "structure": {"cell": {"a": 5.374, "b": 9.146, "c": 12.08}, "sites": [["Ba", "2a", 0, 0.2239, 0], ["Ba", "2b", 0.5, 0.2711, 0.3681], ["Fe", "4c", 0.2638, 0.1114, 0.6797], ["Fe", "4c", 0.2647, 0.3971, 0.6956], ["Se", "2a", 0, 0.0608, 0.2775], ["Se", "2a", 0, 0.2676, 0.5656], ["Se", "2a", 0, 0.4838, 0.3292], ["Se", "2b", 0.5, 0.0115, 0.0403], ["Se", "2b", 0.5, 0.2396, 0.8267], ["Se", "2b", 0.5, 0.4248, 0.093]], "relaxed_in": "r²SCAN+rVV10", "starting_structure": "a measured one from the Crystallography Open Database"}, "values": {"longitudinal_sound_speed_of_a_polycrystal_in_km/s": 3.51, "shear_sound_speed_of_a_polycrystal_in_km/s": 1.93, "Debye_mean_of_the_sound_speeds_in_km/s": 2.13, "highest_sound_speed_in_any_direction_in_km/s": 4.01, "lowest_sound_speed_in_any_direction_in_km/s": 1.63, "acoustic_impedance_of_a_polycrystal_in_MRayl": 19.1, "Debye_temperature_from_the_elastic_constants_in_K": 218, "least_lattice_thermal_conductivity_at_300_K_by_Cahill's_model_in_W/(m_K)": 0.47, "lattice_thermal_conductivity_at_300_K_by_Slack's_formula_in_W/(m_K)": 1.1}, "notes_on_the_results": {"notes": ["Sound, from the elastic constants by the DFT code's r²SCAN+rVV10: in a polycrystal 3.51 km/s lengthwise and 1.93 in shear, from a bulk modulus of 40.3 GPa, a shear modulus of 20.1 GPa and a density of 5.44 g/cm³. Its acoustic impedance is 19.1 MRayl.", "The three waves' speeds in km/s are 4.01, 2.12 and 1.87 along a; 3.38, 2.12 and 2.04 along b; 3.02, 2.04 and 1.87 along c. Over all directions they range from 1.63 to 4.01.", "Debye temperature: 218 K, from a mean speed of 2.13 km/s, which is over the single crystal's directions and weights the slowest waves most.", "Cahill's model gives 0.47 W/(m K) at 300 K for the conductivity that its lattice would have as a glass, which is roughly the least that it could have.", "Slack's formula gives 1.1 W/(m K) at 300 K, for 24 atoms in the primitive cell and a Grüneisen parameter of 1.69, which is only guessed from Poisson's ratio, 0.29. No scattering of phonons was calculated."]}, "run_times": {"this_calculation": ["r²SCAN+rVV10 relaxation in a fixed cell for the elastic constants, 7 runs (48 atoms, 16 k-points, spin-polarised): from 85 s (4 steps) to 2.9 min (5 steps) on 16 vCPUs (AMD EPYC), summing to 16 min."]}}